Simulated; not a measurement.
{"fragment": "CH3O", "formula": "CH3O", "covered_by": "I*, 6 in the cell, or 5.4 a nm²", "face": "Mo(321)", "about": "Part of a network of reactions for the thermal atomic layer deposition of Mo on itself. The slab was cut from the crystal at rev-vdW-DF2's lattice (a = 3.149 Å), and is 8.2 Å thick, with its lowest 45% of atoms held. It has narrow (110) terraces, between close-packed steps. In rev-vdW-DF2's tests of this slab with Cl, CO and an adatom, a finer k-mesh than the energies' moved an energy of adsorption by up to 0.02 eV (0.9%), a wider cell (where the site was the same) by 0.010 eV (0.5%), and more held layers by 0.007 eV (0.4%), where the percentages are of those energies' mean size.", "method": "Plane-wave PAW DFT in our DFT code. rev-vdW-DF2 made the structures and vibrations, from starts that learned potentials proposed, and r²SCAN+rVV10, optB88-vdW and RPBE are single points on those structures. optB88-vdW is close kin to rev-vdW-DF2, so their agreement shows little. RPBE has no dispersion, so it binds large fragments too weakly, to the slab and to each other. A star marks what is adsorbed. Energies are electronic, with no zero-point energy unless they say so. PET-MAD ran with D3 dispersion. The slab is Mo66, with its lowest 30 atoms held, in a cell of 1.11 nm² by 25 Å, with a dipole correction. Its k-mesh is 2×2 shifted for structures and 3×3 for energies, which are extrapolated from a Gaussian smearing of 0.2 eV. Each energy had a search for lower electronic states. rev-vdW-DF2's also tested for a magnet, and the other methods have spin only where it found one. In a bond or a structure the slab's atoms are marked (s) and the layer's (l), and z is from the slab's highest atom under the layer alone. Atoms count as bonded within 1.22 times the sum of their covalent radii plus 0.1 Å, and hollows of different stacking aren't told apart. Wavenumbers are with the slab held still, so by the reduced mass the stretch of a bond to one of its atoms is too low, by up to about half where that atom is much the lighter. The layer is held still too, so the stretch of a heavy atom's bond to one of its light atoms can be several times too low. The layer's copies are spectators, and whatever the equation names is added to them. Every structure has that same count, which stay whole on the slab but are arranged anew, and its energy is taken against the layer alone, as its own search arranged it, which needn't be the lowest way. What is added can squeeze the spectators into the rest of a small cell, which can cost more than on a wide face at this coverage. Only a metal atom that is added, bare or in a complex, may bond to spectators, and not if one of its ligands is their like. Any other bond to one counts as another species, and so as another step. Whether such a layer would form, or last at a process's temperature, isn't tested here.", "the_layer_alone_in_rev-vdW-DF2": {"copies_by_their_bonds": {"I to 3 Mo": 3, "I to 2 Mo": 3}}, "known_errors": ["Against 9 binding energies of H, O and small molecules on Ru, Rh and Ir, derived from measurements, the mean absolute error was 0.33 eV (29% of the mean size) in rev-vdW-DF2, 0.49 (43%) in r²SCAN+rVV10, 0.33 (29%) in optB88-vdW and 0.29 (25%) in RPBE. In rev-vdW-DF2, all of them were too strong. RPBE's error is mostly that of NH₃ and two alkanes, which it binds too weakly or not at all. In rev-vdW-DF2, 7 differences between them of over 0.2 eV (0.61 on average) were 25% off, and 100% had the right sign. So rev-vdW-DF2 missed our pass mark (0.2 eV and 25%, with differences under 50% off and 85% right in sign). Trends between faces are barely tested. No measured case had a halogen, a precursor or a large ligand, or was on Mo or a compound.", "That check is of clean faces. Among spectators only two values were checked, water's binding among O on Ru and CO's barrier to burning among O on Rh (with 0.44 of a layer, against the measured 0.5), and the mean absolute error was 0.18 eV (20% of the mean size) in rev-vdW-DF2, 0.33 (37%) in r²SCAN+rVV10, 0.18 (21%) in optB88-vdW and 0.27 (30%) in RPBE. These are too few for a pass.", "A lower arrangement may exist. A fragment that is no step's reactant has seldom had such a start.", "Of 161 random states and tops on covered faces, a search twice as long from another seed found one lower by over 0.1 eV for 29 (18%), by 1.12 eV at most, and only a higher one for 25. It found one for 1 of the 2 that had none.", "In 14 random cases with no spin in the narrower cells, VASP's r²SCAN+rVV10 gave the saddles' heights over their two ends within 0.008 eV of this program's on average (1.0% of their mean size), and 0.04 eV at worst."], "search": "The learned potential PET-MAD relaxed 68 starts, and then 32 changes to the lowest. Some were set aside, as it bonded to a spectator (3 starts); it broke up (1 start). Another learned potential relaxed the lowest again. DFT relaxed 4 of the proposed structures.", "reaction": "CH4(g) + H2O(g) → CH3O* + 1.5 H2(g)", "its_energy_eV": {"covered": {"rev-vdW-DF2": -0.07, "r²SCAN+rVV10": -0.11, "optB88-vdW": -0.17, "RPBE": 0.88, "range": "1.05 eV, 341% of their mean size (0.10 eV without RPBE)", "signs": "differ, but only by RPBE's"}, "clean": {"rev-vdW-DF2": -0.82, "r²SCAN+rVV10": -0.89, "optB88-vdW": -0.92, "RPBE": -0.17}}, "rise_from_the_clean_face_eV": {"rev-vdW-DF2": 0.76, "r²SCAN+rVV10": 0.78, "optB88-vdW": 0.76, "RPBE": 1.05, "range": "0.29 eV, 35% of their mean size (0.02 eV without RPBE)", "signs": "agree"}, "in_rev-vdW-DF2": {"bonded": "O to 2 Mo", "bonded_on_the_clean_face": "O to 2 Mo", "bonds_to_the_slab_Å": {"O5–Mo(s)": [2.08, 2.09]}, "own_bonds_Å": {"C1–H2": 1.1, "C1–H3": 1.1, "C1–H4": 1.1, "C1–O5": 1.42}, "bader_charge_e": -0.6, "bader_charges_e": {"C1": 0.49, "H2": 0.01, "H3": 0.01, "H4": 0.02, "O5": -1.14}, "work_function_eV": {"the_layer_alone": 4.39, "with_it": 4.15}, "wavenumbers_cm-1": "64 138 174 212 337 387 1012 1111 1136 1408 1423 1429 2912 2977 2991", "to_the_nearest_spectators_Å": ["H4–I(l) 3.12", "O5–I(l) 3.31", "O5–I(l) 3.36"], "structure_Å": "C1 0.00 0.00 2.85; H2 -0.59 0.87 3.17; H3 1.04 0.12 3.21; H4 -0.43 -0.91 3.29; O5 0.00 -0.08 1.43; Mo(s) -1.45 0.44 0.01; Mo(s) 0.62 -1.47 0.01; I(l) 0.25 -3.63 1.92; I(l) 3.29 -0.02 1.16; I(l) -3.16 -1.18 1.74"}, "run_times": ["a search for a fragment's layers with the learned potential PET-MAD (78 atoms): 1,413 s on 16 vCPUs (AMD EPYC).", "anneals by molecular dynamics, and relaxations with a learned potential, and not DFT (72 atoms): 88 s on one shared H100.", "relaxations with a learned potential, and not DFT, 2 runs (72 to 77 atoms): 1 s each on one shared H100.", "rev-vdW-DF2 relaxation of a slab in our DFT code, 8 runs (72 to 77 atoms): 96 to 425 s each on 16 vCPUs (AMD EPYC, Intel Xeon).", "rev-vdW-DF2 single point on a slab in our DFT code, with a search for lower electronic states, 3 runs (72 to 77 atoms): 29 to 505 s each on 16 vCPUs (AMD EPYC).", "a search for a fragment's poses with the learned potential PET-MAD (71 atoms): 129 s on 16 vCPUs (Intel Xeon).", "a search for a fragment's poses among spectators with the learned potential PET-MAD (77 atoms): 372 s on 16 vCPUs (Intel Xeon).", "r²SCAN+rVV10 single point on a slab in our DFT code, with a search for lower electronic states, 2 runs (72 to 77 atoms): 238 to 908 s each on 16 vCPUs (AMD EPYC, Intel Xeon).", "optB88-vdW single point on a slab in our DFT code, with a search for lower electronic states, 2 runs (72 to 77 atoms): 90 to 139 s each on 16 vCPUs (AMD EPYC, Intel Xeon).", "RPBE single point on a slab in our DFT code, with a search for lower electronic states, 2 runs (72 to 77 atoms): 70 to 74 s each on 16 vCPUs (AMD EPYC, Intel Xeon).", "rev-vdW-DF2 force constants of an adsorbate by finite differences in our DFT code (77 atoms): 684 s on 16 vCPUs (AMD EPYC)."]}